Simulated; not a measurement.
{"formula": "AgSe3I", "space_group": "Pmna", "property": "orbital make-up of the electronic states", "method": {"name": "r²SCAN+rVV10, with Löwdin's projections of the states", "program": "our DFT code", "known_error": "In our tests on 61 crystals, our DFT code and VASP agreed within 0.05 eV on a centre and 1 point on a share nine times in ten, but another choice of orbitals often changes a share by 10 to 60% of itself, and typically moves a centre by 0.1 eV, or by 0.3 for an early metal's d and 0.7 for a metal's p."}, "notes": ["Our DFT code projects the states on free atoms' orbitals, made orthogonal by Löwdin's method, and our own script averages over energy, so counts and shares are approximate.", "A shell's centre is the mean energy of the middle 80% of its filled states, over all its element's atoms, and its marks are the means around their 10% and 90% points. Its count includes its share of the bonds, so a formally empty shell has one too.", "Energies are from the valence-band top, and states are counted down to −12 eV, or −17 for Se 4p and I 5p. A shell may have gaps between its marks, so its centre is a mean and needn't be a level. Weight in a distant band can pull a mark far out, and the centre too.", "The shares of the highest filled and the lowest empty state are means over any states that are degenerate with them. Those within 0.3 eV can differ, since a flatter band nearby can outweigh that state.", "The rest of the states lies in shells that aren't named, such as most elements' outer s, or in no orbital, as between the atoms. Most metals' empty p shells aren't projected on, so their neighbours' counts and shares take in part of that weight.", "These states are calculated without spin–orbit coupling, which would split I 5p and Se 4p.", "The remaining notes are on the crystal's structure and ground state.", "r²SCAN+rVV10 puts Cu's and Ag's filled d levels too high, so such a compound's gap is typically 0.6 to 1.1 eV too narrow, and can close."], "values": {"filled_shells": {"Ag 4d": {"electrons_per_atom": 9.9, "centre_eV": -3.12, "lower_mark_eV": -4.1, "upper_mark_eV": -1.3}, "Se 4p": {"electrons_per_atom": 4.1, "centre_eV": null, "lower_mark_eV": null, "upper_mark_eV": -0.6}, "I 5p": {"electrons_per_atom": 5.5, "centre_eV": -1.78, "lower_mark_eV": -4.1, "upper_mark_eV": -0.5}}, "shares_within_0.3_eV_of_the_valence_band_top_percent": {"Se 4p": 55, "I 5p": 28, "Ag 4d": 15, "the rest": 2}, "shares_within_0.3_eV_of_the_conduction_band_bottom_percent": {"Se 4p": 80, "I 5p": 3, "Ag 4d": 1, "the rest": 15}, "shares_of_the_highest_filled_state_percent": {"Se 4p": 52, "I 5p": 29, "Ag 4d": 18, "the rest": 2}, "shares_of_the_lowest_empty_state_percent": {"Se 4p": 78, "Ag 4d": 2, "I 5p": 1, "the rest": 20}}, "structure": {"cell": {"a": 14.941, "b": 4.618, "c": 8.26}, "sites": [["Ag", "4g", 0.25, 0.3061, 0.25], ["Se", "4h", 0, 0.3992, 0.2376], ["Se", "8i", 0.1194, 0.3698, 0.6263], ["I", "4e", 0.162, 0, 0]], "relaxed_in": "r²SCAN+rVV10", "starting_structure": "a calculated one from the Materials Project"}, "ground_state": {"method": "r²SCAN+rVV10", "program": "our DFT code", "energy_above_hull_meV_per_atom": 0, "magnetic_order": "none"}, "notes_on_the_results": {"notes": ["Part of Se 4p lies far down, among the s bands, which pull its lower mark down to −7.2 eV, and can pull its centre too, which comes out at −3.30 eV, so neither is given as a value."]}, "run_times": {"this_property": ["Our DFT code, r²SCAN+rVV10 single point with density of states (20 atoms, 54 k-points, 336-point k-mesh for the density of states): 86 s on 16 vCPUs (AMD EPYC)."]}}